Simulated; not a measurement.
{"formula": "P4ON6", "space_group": "Pnnm", "property": "orbital make-up of the electronic states", "method": {"name": "r²SCAN, with Löwdin's projections of the states", "program": "our DFT code", "known_error": "In our tests on 61 crystals, our DFT code and VASP agreed within 0.05 eV on a centre and 1 point on a share nine times in ten, but another choice of orbitals often changes a share by 10 to 60% of itself, and typically moves a centre by 0.1 eV, or by 0.3 for an early metal's d and 0.7 for a metal's p."}, "notes": ["Our DFT code projects the states on free atoms' orbitals, made orthogonal by Löwdin's method, and our own script averages over energy, so counts and shares are approximate.", "A shell's centre is the mean energy of the middle 80% of its filled states, over all its element's atoms, and its marks are the means around their 10% and 90% points. Its count includes its share of the bonds, so a formally empty shell has one too.", "Energies are from the valence-band top, and states are counted down to −12 eV. A shell may have gaps between its marks, so its centre is a mean and needn't be a level. Weight in a distant band can pull a mark far out, and the centre too.", "The shares of the highest filled and the lowest empty state are means over any states that are degenerate with them. Those within 0.3 eV can differ, since a flatter band nearby can outweigh that state.", "The rest of the states lies in shells that aren't named, such as most elements' outer s, or in no orbital, as between the atoms.", "The remaining notes are on the crystal's structure and ground state.", "The gap in r²SCAN is typically 20 to 30% too narrow, by our tests."], "caution": "Some of these results are doubtful; see the notes after them.", "values": {"filled_shells": {"P 3p": {"electrons_per_atom": 1.4, "centre_eV": -6.91, "lower_mark_eV": -10.3, "upper_mark_eV": -2.6}, "O 2p": {"electrons_per_atom": 4.7, "centre_eV": -4.9, "lower_mark_eV": -9.8, "upper_mark_eV": -1.9}, "N 2p": {"electrons_per_atom": 4.3, "centre_eV": -3.58, "lower_mark_eV": -9.0, "upper_mark_eV": -0.5}}, "shares_within_0.3_eV_of_the_valence_band_top_percent": {"N 2p": 91, "O 2p": 4, "P 3p": 2, "the rest": 3}, "shares_within_0.3_eV_of_the_conduction_band_bottom_percent": {"P 3p": 58, "N 2p": 6, "O 2p": 1, "the rest": 35}, "shares_of_the_highest_filled_state_percent": {"N 2p": 95, "P 3p": 1, "O 2p": 1, "the rest": 3}, "shares_of_the_lowest_empty_state_percent": {"P 3p": 59, "N 2p": 4, "the rest": 37}}, "structure": {"cell": {"a": 6.115, "b": 6.859, "c": 6.839}, "sites": [["P", "4e", 0, 0, 0.1859], ["P", "4g", 0.2057, 0.36, 0], ["O", "2c", 0, 0.5, 0], ["N", "4g", 0.1022, 0.137, 0], ["N", "8h", 0.1754, 0.8794, 0.2987]], "relaxed_in": "r²SCAN", "starting_structure": "a calculated one from the Materials Project"}, "ground_state": {"method": "r²SCAN", "program": "our DFT code", "energy_above_hull_meV_per_atom": 0, "magnetic_order": "none"}, "notes_on_the_results": {"notes": ["What a shell has below the lowest energy that is counted, as in the 2s bands of N, O and F, is left out, so its count can be short. That limit may run through a band here, so the marks and centres of P 3p may depend on it."]}, "run_times": {"this_property": ["Our DFT code, r²SCAN single point with density of states (22 atoms, 4×4×4 k-mesh, 576-point k-mesh for the density of states): 55 s on 16 vCPUs (Intel Xeon)."]}}